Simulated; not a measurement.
{"formula": "ScZr3Al2", "space_group": "Pnma", "property": "Bader charges", "method": {"name": "r²SCAN, with Bader's analysis of the density", "program": "our DFT code", "known_error": "In our tests on over 100 crystals, our DFT code's and VASP's mean charges of an element differed by 0.01 e in the median, and by about 0.3 e at most, in perchlorates, where our DFT code's match a calculation with all the electrons."}, "notes": ["Sites are numbered by element in the order of the structure's list, and are given only where an element's atoms differ by 0.05 e or more.", "A Bader charge is not an oxidation state: in a salt it's usually smaller, and in an alloy it also counts how the atoms share the space.", "Our own script averages the atoms' charges, and gives any maximum of the density on a bond between two like atoms of a non-metal or metalloid to those atoms.", "Electrons between the atoms, as in an electride, count as an atom's unless the density has a maximum there."], "structure": {"cell": {"a": 10.393, "b": 3.188, "c": 15.132}, "sites": [["Sc", "4c", 0.0453, 0.25, 0.0927], ["Zr", "4c", 0.0239, 0.25, 0.4131], ["Zr", "4c", 0.2202, 0.25, 0.9222], ["Zr", "4c", 0.337, 0.25, 0.2484], ["Al", "4c", 0.2112, 0.25, 0.5796], ["Al", "4c", 0.4027, 0.25, 0.7565]], "relaxed_in": "r²SCAN", "starting_structure": "a calculated one from the Alexandria database"}, "values": {"mean_charges_e": {"Sc": 1.18, "Zr": 0.38, "Al": -1.15}, "charges_of_unlike_sites_e": {"Zr1": 0.56, "Zr2": 0.08, "Zr3": 0.49}, "mean_basin_volumes_Å3": {"Sc": 14.0, "Zr": 20.9, "Al": 24.3}}, "ground_state": {"method": "r²SCAN", "program": "our DFT code", "energy_above_hull_meV_per_atom": 85, "magnetic_order": "none", "kind_of_order_is_decided_in_this_method": false}, "run_times": {"this_property": ["Our DFT code, r²SCAN single point with Bader charges (24 atoms, 192 k-points): 40 s on 16 vCPUs (Intel Xeon)."]}}